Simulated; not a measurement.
{"material": "amorphous Si₅₉B₃₁Ti₁₀ oxide", "nominal_atomic_percent": {"B": 10.9, "O": 64.85, "Si": 20.74, "Ti": 3.51}, "how_its_cells_were_made": "The learned potential PET-MAD-S 1.6 cooled 6 melts of about 100 atoms (starting temperature 4200 to 4500 K) at 120 K/ps, with its pressure corrected to DFT's, to 45% of their starting temperature, and then to 300 K in a few ps. VASP, in r²SCAN+rVV10 without spin, then relaxed each glass's atoms and volume at 0 K. Springs kept the hot anions from pairing. So fast a quench leaves more disorder than a real glass has, and the composition may really crystallise or unmix.", "cell": "Number 1 of 6. One cell's values scatter about the glass's.", "atoms_in_the_cell": {"B": 10, "O": 63, "Si": 20, "Ti": 4}, "structure": {"method": "A learned potential's quench, last relaxed in r²SCAN+rVV10 by our DFT code.", "cubic_cell_side_angstrom": 11.197, "positions_angstrom": {"B": [[2.01, 10.69, 4.92], [10.99, 8.36, 6.65], [3.22, 10.09, 7.14], [10.6, 3.82, 8.31], [5.98, 11.15, 5.9], [8.02, 5.93, 10.84], [2.29, 10.13, 9.35], [4.8, 2.05, 6.02], [8.82, 9.87, 2.54], [7.4, 10.98, 4.01]], "O": [[8.45, 1.55, 10.08], [6.89, 3.51, 8.28], [7.45, 4.74, 10.54], [5.06, 4.85, 9.53], [7.49, 5.0, 6.19], [0.56, 4.08, 7.6], [6.5, 11.15, 10.82], [1.43, 2.83, 4.14], [9.55, 10.62, 1.65], [9.72, 9.09, 9.31], [1.02, 9.79, 9.72], [6.51, 10.07, 6.52], [3.58, 2.04, 5.45], [2.46, 10.68, 8.1], [8.82, 4.13, 2.05], [2.85, 4.72, 10.85], [5.55, 3.21, 6.03], [10.31, 5.7, 5.17], [9.29, 8.76, 3.14], [6.43, 9.12, 8.98], [10.45, 0.36, 8.84], [1.2, 6.16, 0.96], [1.01, 10.64, 1.32], [10.72, 1.25, 0.16], [2.54, 4.4, 5.96], [11.02, 8.31, 5.28], [3.71, 3.95, 3.64], [7.95, 8.99, 11.15], [6.1, 7.51, 6.77], [7.84, 2.58, 3.82], [11.06, 1.24, 2.8], [10.41, 7.85, 0.31], [2.68, 5.67, 8.34], [7.53, 10.28, 2.87], [8.04, 6.27, 3.64], [6.22, 4.05, 2.3], [8.54, 0.24, 4.67], [10.25, 6.34, 2.46], [10.27, 2.17, 5.07], [8.06, 6.35, 0.95], [5.36, 8.83, 0.16], [5.46, 6.17, 4.28], [0.82, 8.26, 2.42], [1.06, 0.45, 5.15], [4.23, 9.23, 7.51], [3.16, 9.16, 1.54], [2.13, 10.15, 3.68], [2.93, 10.23, 5.82], [3.83, 5.99, 1.77], [8.04, 2.33, 6.35], [10.61, 2.92, 9.33], [8.55, 7.42, 5.78], [9.51, 4.53, 7.95], [3.19, 7.35, 10.85], [0.01, 9.58, 7.24], [5.28, 0.89, 6.59], [10.7, 7.24, 7.39], [7.49, 1.86, 1.33], [6.03, 2.53, 10.49], [8.58, 6.76, 9.9], [3.34, 9.91, 10.17], [6.18, 0.11, 4.54], [3.03, 3.33, 8.47]], "Si": [[2.12, 4.35, 7.51], [9.18, 8.17, 10.49], [7.12, 1.43, 10.99], [8.71, 5.72, 2.29], [10.91, 10.02, 8.76], [7.56, 3.13, 2.33], [3.47, 4.65, 9.37], [1.78, 9.57, 2.25], [5.81, 8.95, 7.48], [0.08, 7.19, 1.48], [10.06, 1.52, 9.91], [2.8, 3.32, 4.8], [0.37, 1.63, 4.28], [7.01, 3.51, 6.7], [8.7, 1.83, 4.96], [10.87, 0.34, 1.48], [3.76, 8.81, 0.08], [2.77, 6.06, 0.55], [6.35, 3.91, 9.71], [6.55, 9.55, 10.54]], "Ti": [[4.87, 5.1, 2.96], [9.77, 7.41, 4.32], [9.58, 5.94, 6.72], [6.87, 6.55, 5.39]]}}, "density": {"method": "The volume that VASP's r²SCAN+rVV10 gave after the learned potential's quench.", "known_error": "It was 4% from the measured density (root mean square) in 45 oxide glasses and dense films.", "g_per_cm3": 2.21}, "thermal_conductivity": {"method": "Calculated by the harmonic theory of Allen and Feldman, in r²SCAN+rVV10 without spin, by our plane-wave PAW DFT code. That relaxed the cell's atoms again at its volume, to 0.003 eV/Å, and found its force constants by perturbation theory, at 500 eV and Γ. They were interpolated to 4×4×4 wavevectors, with the long-ranged forces of the Born charges. A mode's diffusivity sums its couplings to the others by the heat flux, and we gave that sum's delta function a Gaussian's standard deviation of 1.6 meV, which is four spacings of the lower half of the modes. The modes have Bose–Einstein statistics, and the structure is frozen at every temperature. Anharmonicity, the long free paths of sound waves, any electrons' heat and a film's interfaces are left out.", "known_error": "It usually reads low, and it failed its check on films. For about 55 bulk oxide glasses at room temperature, it gave a median 0.8 of the measured value, and 0.65 to 1.1 for eight in ten. About a quarter of those were measured as diffusivities, which we multiplied by our own heat capacities. For 19 oxide and nitride films the median was 0.8 too, but that range was 0.5 to 1.6, and it predicted the changes between one laboratory's films no better than assuming none. In–Zn and In–Ga–Zn oxides read 0.45 to 0.75, and no oxide of Hf or Zr could be checked. Other temperatures are nearly unchecked, and the cold values can be much lower still, as Si₃N₄'s was at 100 K.", "at_300_k_w_per_m_k": 0.834, "along_x_y_and_z_at_300_k_w_per_m_k": [0.858, 0.787, 0.859], "by_temperature_w_per_m_k": {"100 K": 0.423, "150 K": 0.582, "200 K": 0.693, "250 K": 0.774, "300 K": 0.834, "400 K": 0.918, "500 K": 0.972, "600 K": 1.01}}, "dielectric_response": {"method": "Perturbation theory in r²SCAN+rVV10 by our DFT code, on a shifted 2×2×2 mesh, with the ions' part from the harmonic modes at Γ. One soft mode can dominate that part in a cell.", "known_error": "These weren't themselves checked against measurements. In 356 oxide cells both constants were a median 2% above those of a method in VASP, whose static constant erred by about 25% against measured oxides. That one was 1.6 to 1.8 times too high for five of nine films with much La or Zr, and only 0.4 to 0.6 of the four highest measured constants, those of Nb₂O₅, SrTa₂O₆, LaLuO₃ and a bismuth borate.", "electronic_dielectric_constant": 2.33, "static_dielectric_constant": 4.39, "mean_born_charges_e": {"B": 2.29, "O": -1.67, "Si": 3.36, "Ti": 3.79}}, "run_times": ["r²SCAN+rVV10 relaxation, perturbation theory with a field and Allen–Feldman sums in our DFT code (97 atoms): 389 s on 16 vCPUs (AMD EPYC)."]}